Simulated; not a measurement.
{"formula": "Tl4CdPu3O12", "space_group": "Im-3m", "property": "magnetic ground state among collinear orders", "method": {"name": "r²SCAN", "program": "dft", "known_error": "On compounds of Ce, Yb and the actinides in our tests, it told rightly whether a magnet has a net moment or is an antiferromagnet in 29 of 41, and gave moments to 30 of 43 that have no magnetic order."}, "notes": ["The moments are spins alone, and a site's is that within a sphere whose radius is about 0.4 of its atom's shortest bond.", "A label such as O1 counts that element's sites, in the structure's order.", "The values with spin–orbit coupling rest on a further run, with no atom moved and the spins started along c. All the others leave it out. A small change in an actinide's spin doesn't show that the coupling matters little.", "A partly filled 5f shell has several states in r²SCAN, and a calculation can end in one that is up to 0.1 eV per atom above the lowest, with another gap and another ranking of the magnetic orders.", "The moments on plutonium are the spins alone, without the orbital moment, which opposes the spin and is usually as large or larger. The real moments on plutonium, and their order, may be quite different, or they may vanish.", "r²SCAN puts the filled 5f levels of plutonium too high and the empty ones too low, so the real gap may be much wider than r²SCAN's, as it was by 1.5 to 2 eV in our tests of three dioxides.", "The ground state's two gaps alone don't show whether spin–orbit coupling has inverted the bands.", "With spin–orbit coupling a gap in r²SCAN is usually too narrow, unless the bands are inverted, so it needn't be nearer the real one than the gap without."], "caution": "Some of these results are doubtful; see the notes after them.", "values": {"magnetic_order": "ferromagnetic", "kind_of_order_is_decided_in_this_method": true, "net_moment_μB_per_formula_unit": 6.0, "magnetisation_T": 0.22, "site_moments_μB": {"Pu": 2.01, "O1": -0.12, "O2": -0.13}, "with_spin_orbit": {"sizes_of_spin_moments_μB": {"Pu": 1.84}, "net_spin_moment_μB_per_formula_unit": 5.64}, "without_it_on_the_same_k_points": {"sizes_of_spin_moments_μB": {"Pu": 2.01}, "net_spin_moment_μB_per_formula_unit": 6.0}, "list_of_orders": [{"order": "parallel spins", "energy_meV_per_magnetic_atom": 0}, {"order": "spins opposed in 1/6 of the Pu–Pu pairs at 4.28 Å and 1/3 at 6.05 Å", "energy_meV_per_magnetic_atom": 4.9}, {"order": "spins opposed in 1/3 of the Pu–Pu pairs at 4.28 Å and 2/3 at 6.05 Å", "energy_meV_per_magnetic_atom": 10.4}, {"order": "spins opposed in 1/3 of the Pu–Pu pairs at 4.28 Å and half at 6.05 Å", "energy_meV_per_magnetic_atom": 11.2}, {"order": "spins opposed in all of the Pu–Pu pairs at 4.28 Å and none at 6.05 Å", "energy_meV_per_magnetic_atom": 46}]}, "structure": {"cell": {"a": 8.563}, "sites": [["Tl", "8c", 0.25, 0.25, 0.25], ["Cd", "2a", 0, 0, 0], ["Pu", "6b", 0, 0.5, 0.5], ["O", "12d", 0.25, 0, 0.5], ["O", "12e", 0.2751, 0, 0]], "relaxed_in": "r²SCAN", "starting_structure": "a calculated one from the Alexandria database"}, "ground_state": {"method": "r²SCAN", "program": "dft", "energy_above_hull_meV_per_atom": 93}, "notes_on_the_results": {"notes": ["By their coarse meshes of k-points, the list's energies can be several meV off.", "The pairs that O bridges at over 140° are Pu–O–Pu at 4.28 Å (180°).", "This is the lowest state found from seven collinear starts. The list's distances and energies, per Pu, are from rougher runs with fewer k-points, on the structure relaxed from parallel spins. With the two compared states relaxed and with the full k-points, the best other state of short period (spins opposed in 1/3 of the pairs at 4.28 Å and 2/3 at 6.05 Å) lies 10.3 meV per Pu higher. An order that turns over less often, as with two layers up and two down, or unevenly, as with one spin in four, lies closer to parallel spins, at +4.8 meV per Pu with the full k-points, but isn't counted as the best other state. The list leaves out further states, from +27 up."]}}